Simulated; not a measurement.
{"material": "amorphous Ge₃₉Sb₂₃S₃₈", "family": "selector and phase-change alloys", "design": {"base": "Ge", "second": "Sb", "second_percent": 23, "third": "S", "third_percent": 38, "fourth": null, "fourth_percent": 0}, "nominal_atomic_percent": {"Ge": 39.0, "S": 38.0, "Sb": 23.0}, "method": "One cell of this glass, which learned potentials quenched from the melt and DFT then relaxed. One cell's values scatter about the glass's. The melts were cooled under a load, which was chosen to bring six trial glasses near their measured densities. So fast a quench leaves more disorder than a real glass has, and the composition may really crystallise or unmix. VASP then calculated the cells in r²SCAN+rVV10 at one k-point, without spin. A cell counts as relaxed if no force is over 0.15 eV/Å. A learned potential proposes how the ions follow a strain or a field, and directions in which it slides are pinned. That can leave one cell's modulus a fifth too high. The moduli are Voigt's averages, an upper bound. Neighbours are counted within 0.4 Å of the sum of their covalent radii but not across four-membered rings, and their means are over the atoms. The mean bond length averages each kind of bond's median. The formation energy is from the elements' crystals and molecules, whose runs had their own cutoff and k-meshes, with no correction. The electrons' responses are plain r²SCAN's. The spectrum is of independent electrons on a finer mesh, with the empty bands raised by HSE06's shift. Tauc's line is fitted where α is 100,000 to 400,000 per cm. The index is at 1550 nm, from that spectrum alone. The index leaves out the defects' absorption, below the Tauc gap or under 0.25 eV in r²SCAN. A nearly gapless cell's index can be a fifth from the others'.", "check_against_measurements": {"summary": "Against measurements on chalcogenide films and glasses, this method's mean error, and its root-mean-square error in a change, were: density 3% low and 4% (32 cases, and 1 with no value); Young's modulus 14% low and 20% (32 cases); index 7% high and 11% (18 cases); dielectric constant κ 4% high and 24% (8 cases, and 2 with no value); Tauc gap 22% low and 29% (27 cases). Over amorphous materials of all sorts, they were 1% high and 2% for 50 bond lengths, and 1% high and 13% for 53 coordination numbers. Between like materials the Tauc gap did no better than predicting no change. There were too few cases to judge dielectric constant κ. No formation energy or thermal conductivity was compared.", "properties": {"density": {"bar": "met", "least_change_taken_as_resolved": "10%"}, "Young's modulus": {"bar": "missed, with an error in a change of 20%, against a bar of 13% and 44% for predicting no change", "least_change_taken_as_resolved": "22%"}, "refractive index": {"bar": "missed, with an error in a change of 11%, against a bar of 3.5% and 22% for predicting no change", "least_change_taken_as_resolved": "13%"}, "mean bond length": {"bar": "missed, with an error in a change of 2.7% among films, against a bar of 2% and 22% for predicting no change", "least_change_taken_as_resolved": "4%"}, "mean coordination number": {"bar": "missed, with an error in a change of 13% (15% among films), against a bar of 10% and 69% for predicting no change", "least_change_taken_as_resolved": "17%"}}, "failed": {"Tauc gap, between like materials": "an error in a change of 29%, against a bar of 9% and 24% for predicting no change"}}, "atoms_in_the_cell": {"Ge": 40, "S": 39, "Sb": 24}, "density_g_per_cm3": 4.343, "youngs_modulus_gpa": 33.048, "mean_coordination": 3.01, "mean_bond_length_angstrom": 2.487, "formation_energy_ev_per_atom": -0.061, "refractive_index": 4.062, "tauc_gap_ev": 0.603, "bulk_modulus_gpa": 24.242, "shear_modulus_gpa": 12.983, "hse06_gap_between_levels_at_gamma_ev": 0.596, "failures": ["It gave no response to a field. Its ε∞ was very uneven or far too large, as a level in the gap can make it, and is left out."], "structure_from_the_learned_potential": {"cubic_cell_side_angstrom": 13.889, "positions_angstrom": {"Ge": [[11.068, 4.3, 11.857], [3.593, 8.158, 8.346], [11.232, 6.853, 5.334], [1.791, 2.419, 9.175], [13.201, 2.001, 4.27], [6.315, 2.257, 4.137], [2.656, 2.4, 5.786], [5.581, 13.446, 1.595], [11.84, 9.949, 10.12], [1.614, 2.506, 3.564], [8.235, 10.887, 12.985], [11.049, 9.38, 0.783], [1.675, 4.428, 2.016], [2.52, 9.521, 1.425], [3.271, 0.262, 12.138], [13.48, 12.367, 3.012], [13.316, 4.01, 1.03], [11.887, 11.093, 6.245], [5.002, 6.188, 8.967], [4.243, 12.443, 13.628], [1.642, 3.557, 11.445], [11.864, 7.205, 13.699], [8.354, 12.784, 3.548], [13.505, 10.07, 11.932], [1.35, 9.704, 4.94], [0.352, 7.932, 7.716], [9.694, 0.929, 12.26], [9.421, 10.202, 10.835], [6.954, 6.809, 10.453], [8.806, 13.168, 0.053], [10.915, 8.819, 6.798], [6.102, 7.319, 4.032], [6.335, 10.22, 6.841], [10.532, 13.173, 9.339], [7.32, 3.395, 11.949], [4.015, 1.174, 8.988], [5.053, 2.984, 6.128], [9.319, 2.881, 8.844], [2.038, 10.873, 11.593], [3.094, 8.253, 5.921]], "S": [[5.92, 1.927, 7.902], [11.374, 3.578, 9.803], [8.602, 8.296, 9.796], [11.933, 10.967, 13.335], [4.766, 1.085, 3.038], [2.174, 11.506, 0.054], [8.91, 11.784, 5.445], [10.229, 0.73, 7.721], [13.184, 3.794, 12.62], [8.161, 4.87, 10.372], [12.715, 13.698, 4.719], [1.794, 13.108, 10.783], [8.13, 0.956, 4.659], [8.772, 9.462, 0.723], [9.718, 3.047, 13.196], [5.183, 9.666, 8.773], [11.481, 0.088, 11.206], [7.115, 0.712, 0.441], [5.026, 9.184, 5.082], [8.152, 8.352, 4.418], [8.205, 1.496, 10.646], [6.554, 11.784, 2.749], [6.575, 7.212, 12.594], [4.758, 9.235, 0.901], [4.999, 1.054, 11.001], [8.659, 11.953, 9.533], [1.735, 8.54, 9.529], [4.439, 4.431, 10.245], [10.33, 6.375, 12.274], [1.698, 7.627, 13.865], [12.006, 8.064, 8.757], [0.213, 10.216, 6.846], [9.973, 12.993, 2.022], [2.214, 2.014, 13.063], [12.053, 5.836, 1.563], [7.055, 4.023, 3.018], [13.34, 6.326, 4.878], [5.295, 12.436, 6.282], [12.179, 11.734, 8.724]], "Sb": [[0.055, 8.134, 3.223], [2.004, 0.557, 1.872], [3.6, 12.551, 8.227], [11.734, 2.145, 2.067], [5.864, 11.347, 11.765], [3.288, 6.548, 2.368], [8.362, 8.021, 7.062], [0.015, 7.451, 12.099], [3.991, 4.278, 0.647], [2.219, 11.929, 3.683], [9.798, 6.996, 3.054], [3.149, 5.745, 12.138], [4.642, 8.813, 12.367], [13.744, 0.832, 8.236], [12.713, 3.06, 6.701], [9.552, 5.278, 6.713], [1.417, 4.266, 7.295], [1.815, 13.747, 6.287], [5.868, 5.534, 6.401], [11.837, 10.113, 3.291], [9.333, 4.3, 4.0], [13.293, 0.026, 0.832], [7.641, 13.464, 6.888], [3.2, 5.751, 5.145]]}}, "structure_relaxed_by_dft": {"cubic_cell_side_angstrom": 13.936, "positions_angstrom": {"Ge": [[10.997, 4.144, 12.266], [3.699, 8.104, 8.371], [11.39, 6.861, 5.383], [2.039, 2.514, 9.307], [13.309, 2.048, 4.502], [6.451, 2.253, 4.015], [2.756, 2.371, 6.002], [5.544, 13.559, 1.467], [11.89, 10.03, 10.085], [1.68, 2.475, 3.775], [8.132, 10.83, 12.971], [11.05, 9.432, 0.767], [1.686, 4.333, 2.145], [2.329, 10.013, 1.638], [3.202, 0.386, 12.022], [13.684, 12.466, 3.067], [13.278, 4.142, 1.298], [12.055, 11.17, 6.218], [5.221, 6.176, 8.889], [4.109, 12.667, 13.604], [1.392, 3.623, 11.398], [11.725, 7.199, 13.78], [8.374, 12.788, 3.364], [13.526, 9.98, 11.931], [1.506, 9.784, 4.942], [0.465, 8.05, 7.672], [9.635, 0.888, 12.169], [9.445, 10.232, 10.882], [7.014, 6.938, 10.517], [8.708, 13.147, 13.738], [11.058, 8.906, 6.734], [6.215, 7.268, 4.024], [6.399, 10.236, 6.813], [10.509, 13.23, 9.292], [6.416, 3.583, 11.543], [4.184, 1.173, 8.805], [5.229, 2.914, 6.058], [9.323, 2.93, 9.025], [2.03, 10.928, 11.669], [3.144, 8.205, 5.957]], "S": [[6.236, 1.737, 7.715], [11.315, 3.678, 10.139], [8.872, 8.196, 9.971], [11.94, 10.985, 13.286], [4.824, 1.306, 2.782], [2.012, 11.768, 0.013], [8.964, 11.716, 5.186], [10.214, 0.818, 7.762], [13.162, 4.032, 12.973], [8.076, 4.951, 10.667], [12.85, 13.738, 4.827], [1.775, 13.11, 10.703], [8.182, 0.85, 4.588], [8.758, 9.494, 0.724], [9.914, 2.637, 13.522], [5.288, 9.64, 8.789], [11.461, 0.052, 11.17], [7.004, 0.647, 0.142], [5.11, 9.12, 5.11], [8.251, 8.356, 4.511], [8.156, 1.539, 10.625], [6.472, 11.899, 2.65], [6.48, 7.396, 12.64], [4.576, 9.557, 1.119], [5.051, 0.942, 10.916], [8.677, 11.946, 9.533], [1.832, 8.516, 9.555], [4.679, 4.292, 9.948], [10.009, 6.072, 12.904], [1.41, 7.083, 13.69], [12.133, 8.163, 8.698], [0.337, 10.366, 6.853], [9.908, 13.049, 1.779], [2.19, 2.104, 12.982], [12.312, 6.162, 1.773], [7.322, 4.052, 3.013], [13.455, 6.193, 4.924], [5.299, 12.43, 6.177], [12.229, 11.846, 8.686]], "Sb": [[0.219, 8.151, 3.222], [1.996, 0.566, 1.999], [3.654, 12.55, 8.19], [11.754, 2.228, 2.372], [5.693, 11.308, 11.826], [3.146, 6.598, 2.343], [8.515, 8.079, 7.082], [13.632, 7.294, 11.966], [3.95, 4.283, 0.724], [2.505, 12.021, 3.64], [9.95, 7.074, 3.117], [2.997, 5.707, 12.297], [4.413, 8.867, 12.663], [0.025, 0.904, 8.466], [12.861, 3.092, 6.942], [9.624, 5.346, 6.851], [1.497, 4.307, 7.4], [1.752, 13.791, 6.399], [5.987, 5.506, 6.314], [12.003, 10.106, 3.233], [9.531, 4.36, 4.112], [13.323, 0.208, 0.96], [7.626, 13.384, 6.763], [3.274, 5.709, 5.092]]}}, "run_times": ["melt and quench on a learned NEP in LAMMPS, and an anneal on PET-MAD-S 1.6, 6 runs (97 to 103 atoms): 1,040 to 1,227 s each on 4 vCPUs (AMD EPYC).", "r²SCAN+rVV10 relaxation in VASP, 6 runs (97 to 103 atoms): 541 to 1,371 s each on 16 vCPUs (AMD EPYC, Intel Xeon).", "r²SCAN response to a field in VASP, 4 runs (97 to 103 atoms): 2,335 to 5,264 s each on 16 vCPUs (AMD EPYC).", "r²SCAN+rVV10 force constants in VASP, with no result: 303 s on 16 vCPUs (AMD EPYC).", "r²SCAN+rVV10 elastic constants in VASP, 6 runs (97 to 103 atoms): 685 to 1,487 s each on 16 vCPUs (AMD EPYC, Intel Xeon).", "HSE06 levels in VASP, 4 runs (97 to 103 atoms): 114 to 211 s each on 16 vCPUs (AMD EPYC).", "r²SCAN optical spectrum in VASP, 4 runs (97 to 103 atoms): 364 to 1,165 s each on 16 vCPUs (AMD EPYC, Intel Xeon).", "r²SCAN+rVV10 force constants in VASP, 2 runs (103 atoms): 606 to 1,008 s each on 16 vCPUs (AMD EPYC)."]}